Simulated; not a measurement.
{"formula": "Mg5Pd6Au", "space_group": "Immm", "property": "Mössbauer parameters", "of": {"nucleus": "197Au"}, "method": {"name": "r²SCAN", "program": "dft", "known_error": "Those of linear gold(I) were 11 to 38% too small, and those of square-planar gold(III) up to 1.9 mm/s off, most of all where the measured one is near zero."}, "notes": ["Spin–orbit coupling is left out, which can move the gradients at and beside Au. In our tests it moved some heavy elements' by next to nothing, and Bi's in Bi₂Se₃ by over half."], "values": {"sites": {"Au": {"isomer_shift_mm_per_s": null, "quadrupole_splitting_mm_per_s": -1.0, "Vzz_1e21_V_per_m2": -9.33, "asymmetry": 0.21, "Vzz_axis": "along b"}}}, "structure": {"cell": {"a": 4.238, "b": 6.986, "c": 12.706}, "sites": [["Mg", "2a", 0, 0, 0], ["Mg", "4i", 0, 0, 0.3454], ["Mg", "4j", 0.5, 0, 0.1718], ["Pd", "4h", 0, 0.27, 0.5], ["Pd", "8l", 0, 0.2398, 0.1693], ["Au", "2d", 0.5, 0, 0.5]], "relaxed_in": "r²SCAN", "starting_structure": "a calculated one from the Alexandria database"}, "ground_state": {"method": "r²SCAN", "program": "dft", "energy_above_hull_meV_per_atom": 0, "magnetic_order": "none"}, "notes_on_the_results": {"notes": ["The parameters are for atoms at rest. Velocities are for the γ ray of 77.3 keV. The splitting has the sign of eQVzz, for the ground level's tabulated quadrupole moment Q of +547 mb (Stone, IAEA, INDC(NDS)-0833, 2021).", "At Au the isomer shift comes out as +2.08 mm/s.", "By Löwdin's projections in the DFT code, Au's d orbitals hold 9.79 electrons, and dxy + dx²−y² − (dxz + dyz)/2 − dz² is +0.01, with z along the axis of Vzz. These counts move charge from anions to cations, so they compare only between sites with like neighbours, and to about 0.03 electron. A positive imbalance makes Vzz more positive, but uneven p orbitals, which aren't counted, often outweigh it.", "The isomer shift is against a source in Pt, from the density at the nucleus by a straight line that is fitted to the measured shifts of 12 sites. It misses those by nearly a fifth of their range, so the shift isn't given as a value."]}, "run_times": {"this_property": ["r²SCAN single point with electric field gradients (12 atoms, 1,080 k-points): 1.9 min on 4 vCPUs (Intel Xeon).", "r²SCAN single point with electric field gradients on a coarser k-mesh as a check (12 atoms, 480 k-points): 60 s on 4 vCPUs (Intel Xeon).", "r²SCAN single point (12 atoms, 480 k-points): 17 s on 16 vCPUs (AMD EPYC).", "Together these used 16 vCPU-minutes."]}}